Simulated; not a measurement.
{"formula": "SrYAgSeS2", "space_group": "Cmcm", "property": "lattice thermal conductivity", "of": {"temperature_K": 300}, "method": {"name": "harmonic phonons by finite displacements in r²SCAN", "program": "Our DFT code for the forces and phonopy 4.13 for the interpolation, with our own scripts for the force constants and sums", "known_error": "In our tests of r²SCAN, 11 of 136 crystals with a measured structure had an imaginary mode, and in 7 crystals whose lowest mode was at 20i to 73i cm⁻¹, VASP's lay within 9 cm⁻¹ of it."}, "notes": ["Wavevectors q are in the reciprocal axes of the conventional cell. After ≡ comes the shortest equivalent one.", "The remaining notes are on the crystal's structure and ground state.", "r²SCAN puts Cu's and Ag's filled d levels too high, so such a compound's gap is typically 0.6 to 1.1 eV too narrow, and can close."], "structure": {"cell": {"a": 4.06, "b": 13.579, "c": 10.621}, "sites": [["Ag", "4c", 0, 0.4747, 0.25], ["Sr", "4c", 0, 0.765, 0.25], ["Y", "4a", 0, 0, 0], ["Se", "4c", 0, 0.0961, 0.25], ["S", "8f", 0, 0.3667, 0.0605]], "relaxed_in": "r²SCAN", "starting_structure": "a calculated one from the Open Quantum Materials Database"}, "values": {"conductivity_W_per_m_K": null}, "ground_state": {"method": "r²SCAN", "program": "our DFT code", "energy_above_hull_meV_per_atom": 70, "magnetic_order": "none"}, "notes_on_the_results": {"notes": ["No conductivity was calculated, since the Boltzmann equation needs every phonon to be real.", "There are imaginary modes at 2 of the 6 wavevectors that were calculated. The lowest calculated mode is 31i cm⁻¹ at the zone-boundary point q = (1, 0, 0) ≡ (0, 1, 0). It has 37% of its kinetic energy on Sr, 19% on Y, 16% on Ag, 16% on S and 11% on Se, and moves the atoms mostly along c. Sr moves furthest. So the crystal would distort at 0 K, unless zero-point motion prevents it. Heat can make such a structure stable, which harmonic phonons can't show."]}, "run_times": {"this_property": ["Our DFT code, r²SCAN single point (12 atoms, 96 k-points): 22 s on 4 vCPUs (AMD EPYC).", "Our DFT code, r²SCAN single point, 56 runs: from 12 s (12 atoms, 96 k-points) to 76 s (24 atoms, 48 k-points) on 16 vCPUs, summing to 22 min.", "Our DFT code, r²SCAN DFPT permittivity and Born charges with their ground state (12 atoms, 81 k-points, further k-points of its own for the field's response): 39 s on 16 vCPUs (AMD EPYC).", "phonopy, phonon spectrum and thermal properties from given force constants (12 atoms): 3 s on 4 vCPUs (AMD EPYC).", "phonopy, phonon density of states from given force constants (12 atoms): 3 s on 4 vCPUs (AMD EPYC).", "Together these used 6.1 vCPU-hours."]}}